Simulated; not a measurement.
{"formula": "Cs3TeF8", "space_group": "I-42m", "property": "magnetic ordering temperature, exchange couplings and magnons", "method": {"name": "r²SCAN linear response, with a classical Monte Carlo", "program": "The DFT code and UppASD 6.0.2", "known_error": "Our tests had too few crystals with such spins to give its error."}, "notes": ["The spins are turned slightly, with all the electrons free to relax, and the energy is mapped on E = −Σ J e·e over pairs of unit vectors, so a positive J favours parallel spins.", "The response is on a k-mesh of 64 points, with 252 empty bands and a smearing of 0.05 eV.", "The Curie–Weiss temperature is much rougher than an ordering temperature, and can have the wrong sign where couplings compete.", "An element's sites are numbered as they come in the structure.", "The values leave out spin–orbit coupling.", "The remaining notes are on the crystal's structure and ground state.", "r²SCAN can choose the wrong magnetic order, or give one to a crystal that really has none."], "caution": "Some of these results are doubtful; see the notes after them.", "values": {"neel_temperature_K": null}, "structure": {"cell": {"a": 7.211, "c": 9.209}, "sites": [["Cs", "2a", 0, 0, 0], ["Cs", "4d", 0, 0.5, 0.25], ["Te", "2b", 0, 0, 0.5], ["F", "8i", 0.1202, 0.1202, 0.3147], ["F", "8i", 0.1945, 0.1945, 0.5645]], "relaxed_in": "r²SCAN", "starting_structure": "a calculated one from the Alexandria database"}, "ground_state": {"method": "r²SCAN", "program": "dft", "energy_above_hull_meV_per_atom": 39, "magnetic_order": "antiferromagnetic"}, "notes_on_the_results": {"notes": ["None of the figures below is given as a value, since its spins lie on molecules or small clusters, whose atoms turn together, and the model takes each atom for a spin of its own.", "In this calculation it is an insulator. Its spins are Te 0.65 and F2 0.07 μB, with what they induce around them.", "The chief couplings in meV, each with the first atom's number of such neighbours and how their spins lie: Te–F2 +32.4 (4 at 2.07 Å, parallel); F2–F2 +4.0 (2 at 3.05 Å, parallel), +4.9 (1 at 3.97 Å, parallel); Te–Te −0.7 (8 at 6.87 Å, opposed).", "All of one atom's couplings add up to: Te +137, F2 +45.8 meV. In such a sum each counts as positive where it favours this order. The model fades them out between 7 and 14 Å, and each sum is of the faded ones, though the chief couplings are given whole. In the model, parallel spins lie 1.8 meV per spin above this order, with the structure held.", "In the model this order is stable against every small turn, so no spiral, canting or other order lies lower.", "In a classical Monte Carlo (UppASD) it orders at 24 K, against 291 K in mean field. The Curie–Weiss temperature is +87 K for these classical spins.", "Magnons, by UppASD's linear spin-wave theory without anisotropy: their band is 1410 meV wide, and long waves travel at 14 km/s in the fastest direction and 11 in the slowest. The highest magnons lie above this calculation's gap of about 0.52 eV, though the theory assumes that they lie far below the electrons' own excitations. So their bandwidth may be far too high.", "With the same couplings, quantum spins that all had one S would have mean-field and Curie–Weiss temperatures (S + 1)/S times as large as these classical ones. But the model's moments differ in size, and if the real spins do too, no such factor holds.", "The remaining notes are on the crystal's structure and ground state.", "Another structure of this formula, one built by analogy with a form of Cs₃BiF₈, in space group P6_3mc, lies 37 meV per atom below the crystal.", "Where a spin is spread over several atoms, as here, the gap in r²SCAN was typically about half of HSE06's in our tests.", "By the formula's charges, its Te has a partly filled s shell, so in the real crystal those ions may split into two valences, and have no moments. In our tests the lowest forms of BaBiO₃, SrBiO₃ and BiO₂ had two Bi sites and no moments."]}, "run_times": {"this_property": ["r²SCAN single point (24 atoms, 36 k-points, spin-polarised, light settings): 19 s on 4 vCPUs (Intel Xeon).", "r²SCAN single point with exchange couplings (24 atoms, 64 k-points, spin-polarised): 6.7 min on 16 vCPUs (AMD EPYC).", "UppASD, classical Heisenberg Monte Carlo temperature scan with the model's ground state and spin waves (10 spins and 1,210 couplings per cell, supercells of some thousands of spins): 20 s on 16 vCPUs (Intel Xeon).", "Together these used 1.9 vCPU-hours."]}}